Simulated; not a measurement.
{"property": "XPS core-level shifts at a defect", "host": "rock-salt MgO", "formula": "MgO", "space_group": "Fm-3m", "defect": "B on a site of Mg", "symbol": "B_Mg(-1)", "charge": -1, "series": ["Core-level shifts of B in rock-salt MgO", "Core-level shifts of the host's atoms around a guest on a site of Mg in rock-salt MgO"], "method": "Every value is calculated by DFT, and not measured, in the plane-wave PAW program VASP 6.6.1. The cell has 160 sites, on a lattice from r²SCAN in our DFT code, with one mean-value k-point, a cutoff of 410 eV and the PAW files B_GW, Mg_GW and O. The start is the lowest state of this charge in an earlier search of many sites, shapes and spins, in r²SCAN and HSE06. Its relaxation is in the meta-GGA r²SCAN, as a closed shell. That state's bonds, charges and core levels are used to choose at most three atoms, within 5.5 Å of the defect. On that structure, r²SCAN, the screened hybrid HSE06 and the GGA PBEsol give each one's binding energy as the difference of two total energies (ΔSCF), without and with a whole core hole. Its electron leaves the cell, the valence electrons relax, and the atoms and the other core electrons are held. The hole has no spin, and there is no spin–orbit coupling. Such an energy holds a constant of the PAW file, so only its shift is given, from a reference in the same supercell. Our own code aligns each cell with the perfect one by its far atoms' core levels, and takes out the potential of a charged defect's images, as Kumagai and Oba's point charges (Phys. Rev. B 89, 195205) in the crystal's calculated static permittivity. Bader charges are from critic2, with the smooth valence density summed in the whole density's basins, so they can differ from all-electron ones. The warm-ups start from neutral atoms' density, which in a charged cell draws a harmless warning from VASP's mixer (BRMIX).", "definitions": "A positive shift is to a higher binding energy. It's that between two peaks of one sample, with one Fermi level, in the limit of few defects. A defect that moves the Fermi level also moves all the peaks together, which isn't counted. A charged defect's own potential is counted, with no screening by free carriers or by a nearby defect of the other sign. The initial-state part is from the Kohn–Sham core level in the ground state, and the screening part is the rest, which is negative where the electrons screen the hole better than at the reference. The final state is the one that an SCF with a closed shell reached, and there are no satellites, widths or intensities. Few atoms lie beside a dilute defect, so a shift doesn't show that its peak could be seen. A small v is a vacancy.", "lab_check": "This method missed its lab check, whose mark was a mean miss of 25%. On 36 shifts of a host's atom with one or two known bonds changed, r²SCAN's mean miss was 0.63 eV, or 56% of the measured shifts' mean size (59% in HSE06 and 52% in PBEsol). Of the 34 that were measured at 0.3 eV or more, it gave 33 the right sign and 1 almost no shift, but it gave the smaller shift of Si–H in silicon the wrong sign. All are lines of O, C, Si, Ge or As, so no metal's line was checked, and none was measured at a lone defect in a bulk crystal. They are of the same bond at a surface, at an interface or in a film, where its strain, screening and charge differ. Our shift was too large in 13 of the 14 where our defect was charged (mostly O–H), and too small in 15 of the 22 where it was neutral. On 6 shifts between two forms of a guest, mostly in heavily doped or implanted samples, r²SCAN's mean miss was 2.55 eV (89%), with every sign right. Most of that miss is from two shifts in SiO₂ between forms of opposite charge, which it made about 2.5 times too large.", "known_error": "In our tests in r²SCAN, a cell about twice as large moved 35 shifts at 16 charged defects by a mean 0.02 eV (1.5% of their mean size) and at most 0.08, and 12 shifts at 6 neutral ones by a mean 0.04 eV (6%) and at most 0.15, at a deep defect in silicon. A cutoff of 600 eV with harder PAW files for the light elements moved 20 shifts by a mean 0.01 eV (0.7%). Like atoms' core levels in the perfect cells differ by up to 0.04 eV, and mostly by under 0.01, so a shift of under 0.1 eV means little. Searching 61 defects again, with three times the random moves, found a lower state at 7 of their 183 stable charges (4%).", "notes": ["In our test on one pair of gas molecules, the frozen core of this PAW file for B made the B 1s shift 7% larger than all-electron ΔSCF's in PySCF."], "lines": [{"line": "B 1s", "atom": "B1", "which": "the defect's own B", "neighbours_in_r²SCAN": "1 O at 1.36 Å", "Bader_charge_in_r²SCAN_e": 0.81, "against": "the line of B_Mg(+1) in the same crystal", "shift_eV": {"r²SCAN": -4.14, "HSE06": -3.79, "PBEsol": -3.58}, "agreement_between_methods": "The three methods agree on the sign. They span 0.56 eV, or 15% of their mean size.", "parts_in_r²SCAN_eV": {"initial_state": -3.56, "screening": -0.58}, "alignment_and_images_included_in_r²SCAN_eV": -0.7, "reference_sites_in_r²SCAN": [{"neighbours": "3 O at 1.41 Å and 3 Mg at 2.44 Å", "Bader_charge_e": 2.34}]}, {"line": "O 1s", "atom": "O2", "which": "the O whose bonds the defect changes most, or one of several such, which is on or near a site of its own, 1.4 Å from the nearest part of the defect", "neighbours_in_r²SCAN": "1 B at 1.36 Å and 5 Mg at 2.20 to 2.23 Å", "Bader_charge_in_r²SCAN_e": -1.78, "against": "the line of O in the perfect crystal", "shift_eV": {"r²SCAN": 1.82, "HSE06": 1.9, "PBEsol": 1.71}, "agreement_between_methods": "The three methods agree on the sign. They span 0.19 eV, or 10% of their mean size.", "parts_in_r²SCAN_eV": {"initial_state": 1.89, "screening": -0.07}, "alignment_and_images_included_in_r²SCAN_eV": -0.36, "reference_sites_in_r²SCAN": [{"neighbours": "6 Mg at 2.10 Å", "Bader_charge_e": -1.67}]}, {"line": "O 1s", "atom": "O11", "which": "of the O at and around the defect, the one with the largest negative initial-state shift, which is on or near a site of its own, 3.0 Å from the nearest part of the defect", "neighbours_in_r²SCAN": "5 Mg at 1.96 to 2.05 Å", "Bader_charge_in_r²SCAN_e": -1.64, "against": "the line of O in the perfect crystal", "shift_eV": {"r²SCAN": -1.35, "HSE06": -1.33, "PBEsol": -1.28}, "agreement_between_methods": "The three methods agree on the sign. They span 0.07 eV, or 5% of their mean size.", "parts_in_r²SCAN_eV": {"initial_state": -1.37, "screening": 0.02}, "alignment_and_images_included_in_r²SCAN_eV": -0.34, "reference_sites_in_r²SCAN": [{"neighbours": "6 Mg at 2.10 Å", "Bader_charge_e": -1.67}]}], "structure_in_r²SCAN": {"shape": "One B lies 0.68 Å from a 6-fold site of Mg, with 1 O at 1.36 Å.", "largest_force_eV_per_Å": 0.03, "triplet_above_the_closed_shell_at_this_structure_and_k_point_eV": 1.87, "nearest_and_most_shifted_atoms": {"columns": "atom, x, y and z (Å from the defect's middle), Bader charge (e), and initial-state shift (eV; B 1s, Mg 2p and O 1s) from its own site in the perfect crystal, or for one of the defect's own atoms from its reference", "rows": ["B1 0.000 0.000 0.000 +0.81 -3.56", "O2 1.356 0.002 0.000 -1.78 +1.89", "O3 -0.654 0.000 -2.332 -1.62 -1.07", "O4 -0.656 0.000 2.333 -1.62 -1.08", "O5 -0.656 2.336 -0.002 -1.62 -1.07", "O6 -0.657 -2.338 -0.002 -1.62 -1.08", "Mg7 1.381 0.000 -2.227 +1.67 -0.07", "Mg8 1.380 0.000 2.228 +1.67 -0.06", "Mg9 1.381 -2.232 0.000 +1.67 -0.07", "Mg10 1.382 2.232 0.000 +1.67 -0.07", "O11 -2.959 0.000 -0.002 -1.64 -1.37", "Mg12 -0.677 -2.056 2.053 +1.67 -0.41", "Mg13 -0.677 2.057 2.054 +1.67 -0.41", "Mg14 -0.677 -2.059 -2.056 +1.67 -0.41", "Mg15 -0.677 2.059 -2.057 +1.67 -0.41", "O16 1.420 -2.101 2.098 -1.67 -0.19", "Mg17 -0.697 0.000 4.277 +1.66 -0.71", "Mg18 -4.915 0.000 0.000 +1.66 -0.76"]}, "references": {"B_Mg(+1)": "One B lies 0.91 Å from a 6-fold site of Mg, with 3 O at 1.41 Å and 3 Mg at 2.44 Å."}, "primitive_cell_Å": ["2.1019 -2.1019 0.0000", "-2.1019 0.0000 -2.1019", "2.1019 2.1019 0.0000"], "supercell_matrix": [[1, 4, 5], [-1, -2, 3], [3, -2, -1]], "nearest_image_Å": 12.6}, "run_times": ["r²SCAN relaxation in VASP, with core levels and a triplet's single point, 2 runs (160 atoms): 546 to 796 s each on 16 vCPUs (AMD EPYC).", "r²SCAN relaxation of the perfect cell in VASP, with core levels and Bader charges (160 atoms): 262 s on 16 vCPUs (AMD EPYC).", "r²SCAN single point in VASP, and its Bader charges in critic2, 3 runs (160 atoms): 145 to 300 s each on 16 vCPUs (AMD EPYC).", "r²SCAN single points without a core hole and with each, in VASP, from a semilocal warm-up, 3 runs (160 atoms): 268 to 742 s each on 16 vCPUs (AMD EPYC).", "HSE06 single point without a core hole, in VASP, from a semilocal warm-up, 3 runs (160 atoms): 462 to 763 s each on 16 vCPUs (AMD EPYC, Intel Xeon).", "HSE06 single point with a core hole, in VASP, from a semilocal warm-up, 5 runs (160 atoms): 473 to 819 s each on 16 vCPUs (AMD EPYC).", "PBEsol single points without a core hole and with each, in VASP, from a semilocal warm-up, 3 runs (160 atoms): 109 to 289 s each on 16 vCPUs (AMD EPYC, Intel Xeon).", "PBEsol single point without a core hole, in VASP, from a semilocal warm-up (160 atoms): 59 s on 16 vCPUs (AMD EPYC)."]}